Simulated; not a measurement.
{"formula": "Y2MgVO6", "space_group": "R-3", "property": "magnetic ground state among collinear orders", "method": {"name": "r²SCAN+U (U = 1 eV on V)", "program": "dft", "known_error": "On oxides and halides with a U in our tests, it told rightly whether a magnet has a net moment or is an antiferromagnet in 158 of 184, missed measured ordered moments by 0.3 μB on average, and gave an order to 10 of 11 that really have none. Its competing phases and elements may have used any of our builds. Put on one zero, their energies agreed within 0.13 meV per atom in nine of ten, but about one magnetic run in fifty ended in another state."}, "notes": ["The moments are spins alone, and a site's is that within a sphere whose radius is about 0.4 of its atom's shortest bond.", "A U can give moments to a compound with one d electron that really has none, as it does the metal SrVO₃, and VO₂, whose ions really pair."], "caution": "Some of these results are doubtful; see the notes after them.", "values": {"magnetic_order": "ferromagnetic", "kind_of_order_is_decided_in_this_method": true, "net_moment_μB_per_formula_unit": 1.0, "magnetisation_T": 0.11, "site_moments_μB": {"V": 0.78}, "list_of_orders": [{"order": "parallel spins", "energy_meV_per_magnetic_atom": 0}, {"order": "spins opposed in 1/6 of the V–V pairs at 5.32 Å", "energy_meV_per_magnetic_atom": 1.4}, {"order": "spins opposed in 1/3 of the V–V pairs at 5.32 Å", "energy_meV_per_magnetic_atom": 2.7}, {"order": "spins opposed in 2/3 of the V–V pairs at 5.32 Å", "energy_meV_per_magnetic_atom": 4.4}, {"order": "spins opposed in all of the V–V pairs at 5.32 Å", "energy_meV_per_magnetic_atom": 5.2}]}, "structure": {"cell": {"a": 5.466, "c": 12.835}, "sites": [["Y", "6c", 0, 0, 0.2571], ["Mg", "3a", 0, 0, 0], ["V", "3b", 0, 0, 0.5], ["O", "18f", 0.0146, 0.4123, 0.2499]], "relaxed_in": "r²SCAN+U (U = 1 eV on V)", "starting_structure": "a guess, made by putting other elements into another crystal's structure, and relaxing or resizing it with learned potentials"}, "ground_state": {"method": "r²SCAN+U", "program": "dft", "energy_above_hull_meV_per_atom": 70}, "notes_on_the_results": {"notes": ["By their coarse meshes of k-points, the list's energies can be several meV off.", "This is the lowest state found from six collinear starts. The list's distances and energies, per V, are from rougher runs with fewer k-points, on the structure relaxed from parallel spins. With the full k-points, and relaxed only where that promised a gain, the best other state of short period (spins opposed in 1/3 of the pairs at 5.32 Å) lies 2.7 meV per V higher. An order that turns over less often, as with two layers up and two down, or unevenly, as with one spin in four, lies closer to parallel spins, at +1.3 meV per V with the full k-points, but isn't counted as the best other state. The list leaves out the state without moments, which lies at +745.", "The electrons with a U may settle in several states, and this is the lowest that a search found in this cell."]}}